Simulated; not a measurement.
{"formula": "Mg2Pd13", "space_group": "P-1", "property": "plasma frequency and Fermi velocity", "method": {"name": "r²SCAN", "program": "The DFT code and BoltzTraP2 26.3.1", "known_error": "In our tests on 28 metals, its plasma frequencies missed the measured ones by 13% in the median and were mostly too high, most of all in the magnets Fe and FeSn, at 1.7 and 2.6 times the measured."}, "notes": ["These are the figures of the magnetic order that is given, and can change much with that order."], "caution": "Some of these results are doubtful; see the notes after them.", "structure": {"cell": {"a": 4.812, "b": 6.795, "c": 7.328, "alpha": 71.61, "beta": 83.66, "gamma": 89.36}, "sites": [["Mg", "2i", 0.0712, 0.1433, 0.6056], ["Pd", "1a", 0, 0, 0], ["Pd", "2i", 0.136, 0.2629, 0.2035], ["Pd", "2i", 0.1996, 0.4041, 0.7994], ["Pd", "2i", 0.269, 0.5346, 0.3991], ["Pd", "2i", 0.3339, 0.6695, 0.0005], ["Pd", "2i", 0.39, 0.8048, 0.6003], ["Pd", "2i", 0.4679, 0.9339, 0.2008]], "relaxed_in": "r²SCAN", "starting_structure": "a calculated one from the Alexandria database"}, "values": {"plasma_frequency_eV": null, "rms_fermi_velocity_1e5_m_per_s": null, "resistivity_times_mean_free_path_1e-16_ohm_m2": null, "spin_polarisation_of_current_percent": null}, "ground_state": {"method": "r²SCAN", "program": "dft", "energy_above_hull_meV_per_atom": 26, "magnetic_order": "ferromagnetic", "kind_of_order_is_decided_in_this_method": false}, "notes_on_the_results": {"notes": ["The sums over the Fermi surface are at 300 K, without spin–orbit coupling. The plasma frequency is Drude's, unscreened. All electrons are taken to have one mean free path λ, which isn't calculated. Correlations that make electrons heavier are left out. The figures below failed a check, so they are only a guide, and aren't given as values.", "The plasma frequency is 4.17 eV at 16° from b, 3.79 at 5° from [101] and 3.43 at 26° from [11−1], with a root mean square of 3.81. The root-mean-square velocity is 2.70 × 10⁵ m/s.", "The resistivity times λ is 10.3 × 10⁻¹⁶ Ω m² at 15° from b, 12.1 at 11° from [101] and 14.2 at 21° from [11−1], with a harmonic mean of 12.0.", "The mean plasma frequency is 3.05 eV for the majority spin and 2.27 eV for the minority spin, which add in squares. In these sums the two spins have 0.30 and 0.85 states per eV and atom, with root-mean-square velocities of 4.26 and 1.87 × 10⁵ m/s. With one relaxation time, the current's spin polarisation is 29%, in favour of the majority spin.", "These figures aren't quite converged: between the two densest k-meshes that were used, the lowest, the middle and the highest plasma frequency differ by 0.16, 0.15 and 0.18 eV, and their root mean square by 4%.", "These figures fail our check of the slopes at some points, where the interpolated ones are about 8% too shallow.", "The remaining notes are on the crystal's structure and ground state.", "The magnetic order is undecided, since the lowest states are too close to rank with confidence. DFT often gives a metal weak moments that the real one lacks, so this one's may not be real."]}, "run_times": {"this_property": ["r²SCAN single point with band energies, 66 runs (15 atoms, 420 k-points, spin-polarised): from 70 s (bands at 300 k-points) to 6.2 min (bands at 295 k-points) on 16 vCPUs, summing to 2.1 h.", "BoltzTraP2, band interpolation and Boltzmann transport, 3 runs (15 atoms): from 12 s (27 bands, 176 irreducible k-points) to 24 s (28 bands, 1,332 irreducible k-points) on 4 vCPUs (Intel Xeon), summing to 56 s.", "BoltzTraP2, band interpolation and Boltzmann transport, 2 runs (15 atoms, 28 bands): 54 s (3,842 irreducible k-points) and 5.4 min (11,110 irreducible k-points) on 32 vCPUs (Intel Xeon).", "Together these used 37 vCPU-hours."]}}